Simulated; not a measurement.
{"formula": "LaCe2O4Br", "space_group": "P2/m", "property": "relaxed structure and formation energy", "method": {"name": "r²SCAN+U (U = 1 eV on Ce)", "program": "dft", "known_error": "On oxides and halides of Ce and uranium in our tests, it missed measured formation enthalpies by 0.04 eV per atom on average."}, "notes": ["A learned potential took the relaxation's first steps, and DFT finished it. No distortion of lower symmetry was looked for, except any that an order of spins or orbitals brings, so the crystal may be unstable against one.", "The hull is built from a list of measured and predicted phases of these elements, in the same method. Most of those were relaxed by a learned potential and then loosely by DFT, which in a few left the potential's cell as it was.", "The energies of the metals with a U, and of O₂, F₂ and Cl₂, each have a shift that is fitted to measured formation enthalpies.", "A label such as O1 counts that element's sites, in the structure's order.", "Our list of phases has no other structure of this formula, so none was compared.", "In our tests on UO₂, CeO₂ and CeF₃, the gap in r²SCAN+U was about 1 to 3 eV too narrow (against the measured gaps in Chen and Kaltsoyannis, J. Phys. Chem. C 126, 11426, 2022; Lukens et al., Chemical Science, 2023; and Itoh et al., Journal of Luminescence, 2009).", "r²SCAN+U can choose the wrong magnetic order, or give one to a crystal that really has none."], "caution": "Some of these results are doubtful; see the notes after them.", "values": {"formation_energy_eV_per_atom": -3.578, "energy_above_hull_meV_per_atom": 48, "band_gap_eV": 0.67, "gap_is_direct": true, "least_direct_gap_eV": 0.67, "density_g_per_cm3": 5.96, "volume_Å3_per_atom": 19.62, "magnetic_order": "ferromagnetic", "kind_of_order_is_decided_in_this_method": false, "net_moment_μB_per_formula_unit": 2.0, "dimensions_of_bonding": 3, "is_polar": false, "nearest_neighbours_Å": {"Ce–O": 2.25, "La–O": 2.52, "Ce–Br": 3.52}, "neighbours": {"La": "8 O (2 at 2.52 and 6 at 2.53 Å) [LaO₈ cube]", "Ce": "4 O (1 at 2.25, 2 at 2.28 and 1 at 2.30 Å) and 4 Br (2 at 3.52 and 2 at 3.76 Å) [CeO₄Br₄ square antiprism]", "O1": "2 Ce at 2.28 Å (127° apart) and 2 La at 2.52 and 2.53 Å", "O2": "2 Ce at 2.25 and 2.30 Å and 2 La at 2.53 Å", "Br": "8 Ce (4 at 3.52 and 4 at 3.76 Å)"}, "shortest_distances_of_other_pairs_Å": {"La–Ce": 3.81}, "lowest_mixture_of_other_formulas": [{"formula": "Ce2O3", "space_group": "Ia-3", "share_of_atoms": 0.625, "formation_energy_eV_per_atom": -3.795, "structure_is_from": "the Materials Project"}, {"formula": "LaOBr", "space_group": "P4/nmm", "share_of_atoms": 0.375, "formation_energy_eV_per_atom": -3.344, "structure_is_from": "the Materials Project"}], "energy_above_that_mixture_meV_per_atom": 48}, "structure": {"cell": {"a": 4.08, "b": 4.077, "c": 9.445, "beta": 92.36}, "sites": [["La", "1a", 0, 0, 0], ["Ce", "2n", 0.4697, 0.5, 0.7348], ["O", "2m", 0.4866, 0, 0.8423], ["O", "2n", 0.0126, 0.5, 0.1585], ["Br", "1c", 0, 0, 0.5]], "relaxed_in": "r²SCAN+U (U = 1 eV on Ce)", "before_relaxation": {"source": "a calculated one from the Alexandria database", "space_group": "P4/mmm", "cell": {"a": 4.07, "c": 9.271}, "sites": [["La", "1a", 0, 0, 0], ["Ce", "2h", 0.5, 0.5, 0.2699], ["O", "4i", 0, 0.5, 0.1626], ["Br", "1b", 0, 0, 0.5]]}}, "notes_on_the_results": {"notes": ["Another state ties with parallel spins, which are shown by convention.", "The lowest orders that were compared lie within 1 meV per magnetic atom of each other, so in this method the crystal would order only below about 10 K, if at all, unless other pairs of spins couple more strongly.", "The crystal's relaxation began in space group P4/mmm with 8 atoms in the primitive cell, and didn't keep that symmetry.", "Through its 8 O, La shares edges with 4 La and 8 Ce. Through its 4 O and 4 Br, Ce shares faces with 5 Ce, edges with 4 La and 4 Ce, and corners with 8 Ce.", "The formation energy is relative to double hcp La, Ce's fitted energy, O₂'s fitted energy and solid Br₂.", "The magnetic order is undecided, since the lowest states are too close to rank with confidence.", "The gap depends on the order: in r²SCAN+U and on the same k-points, another state, with opposed spins and no net moment, has a gap that is 0.06 eV wider.", "Occupations of the f shells' natural orbitals, out of 1 for each spin, with U = 1 eV on Ce: Ce, majority 0.97, 0.04, 0.03 × 2, 0.01 × 3 and minority 0.03 × 3, 0.01 × 4.", "The electrons with a U may settle in several states, and this is the lowest that a search found in this cell. The orbitals with a U have less symmetry than the starting structure, and the atoms were free to follow. An order of f orbitals can distort a crystal far more here than it really does. The moment on Ce is the spin alone, without the orbital moment, which opposes the spin and is usually larger.", "The band gap is direct, at Γ. Both edges of the gap belong to the majority spin."]}, "run_times": {"relaxation_and_ground_state": ["The learned potential PET-MAD, first guess at the structure, which DFT may not use (8 atoms): 16 s on 4 vCPUs (Intel Xeon).", "r²SCAN+U single point, 26 runs: from 20 s (8 atoms, 32 k-points, spin-polarised, light settings) to 98 s (8 atoms, 60 k-points, spin-polarised) on 4 vCPUs (Intel Xeon), summing to 26 min.", "r²SCAN+U single point, 4 runs (spin-polarised): from 17 s (8 atoms, 252 k-points) to 51 s (16 atoms, 120 k-points) on 16 vCPUs, summing to 2.3 min.", "r²SCAN+U search for the lowest filling of the orbitals, 3 runs (8 atoms, spin-polarised, light settings): from 19 s to 2.9 min (both of those: 18 k-points) on 4 vCPUs (Intel Xeon), summing to 5.1 min.", "r²SCAN+U relaxation (8 atoms, 128 k-points, spin-polarised, 14 steps): 11 min on 4 vCPUs (Intel Xeon).", "r²SCAN+U relaxation, 2 runs (8 atoms, 120 k-points, spin-polarised): 90 s (8 steps) and 2.1 min (9 steps) on 16 vCPUs (AMD EPYC).", "r²SCAN+U single point with band energies, 2 runs (8 atoms, 240 k-points, spin-polarised): 44 s (bands at 241 k-points) and 97 s (bands at 23 k-points) on 16 vCPUs (Intel Xeon).", "Together these used 5.0 vCPU-hours."]}}